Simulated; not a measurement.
{"formula": "Au4InGeSb2", "space_group": "Fmmm", "property": "Mössbauer parameters", "of": {"nucleus": "121Sb"}, "method": {"name": "r²SCAN", "program": "dft", "known_error": "In our tests its isomer shifts missed 16 measured ones by 0.5 mm/s on average, and its quadrupole couplings missed 83 measured ones of various elements, three of them Sb's, by 10% in the median."}, "notes": ["The parameters are for atoms at rest. Velocities are for the γ ray of 37.13 keV. The coupling is eQVzz, for the ground level's tabulated quadrupole moment Q of −543 mb (Stone, IAEA, INDC(NDS)-0833, 2021).", "The isomer shift is against InSb, from the density at the nucleus by a straight line that is fitted to the measured shifts of 16 sites. In our tests that line put InSb itself at +0.47 mm/s, and not at zero. How well it ranks similar crystals hasn't been tested.", "Spin–orbit coupling is left out, which can move the gradients at and beside Au, In and Sb. In our tests it moved some heavy elements' by next to nothing, and Bi's in Bi₂Se₃ by over half."], "caution": "Some of these results are doubtful; see the notes after them.", "structure": {"cell": {"a": 7.92, "b": 7.968, "c": 11.278}, "sites": [["Au", "8e", 0.25, 0.25, 0], ["Au", "8i", 0, 0, 0.2588], ["In", "4a", 0, 0, 0], ["Ge", "4b", 0, 0, 0.5], ["Sb", "8f", 0.25, 0.25, 0.25]], "relaxed_in": "r²SCAN", "starting_structure": "a calculated one from the Alexandria database"}, "values": {"sites": {"Sb": {"isomer_shift_mm_per_s": -1.54, "quadrupole_coupling_mm_per_s": -1.08, "Vzz_1e21_V_per_m2": 2.45, "asymmetry": 0.16, "Vzz_axis": "along c (towards a neighbouring Au)"}}}, "ground_state": {"method": "r²SCAN", "program": "dft", "energy_above_hull_meV_per_atom": 91, "magnetic_order": "none"}, "notes_on_the_results": {"notes": ["At Sb, a coarser mesh of k-points changes the quadrupole coupling by 0.06 mm/s.", "By Löwdin's projections, Sb's valence shell holds 1.82 s and 3.38 p electrons, of which the p orbital along the axis of Vzz holds 1.10 electrons, and the two across it 1.14 each on average. These counts move charge from anions to cations, so they compare only between sites with like neighbours, and to about 0.03 electron. In our tests an imbalance of under 0.2 electron followed the gradient poorly. In a few test crystals an s electron was worth about −19 mm/s of shift, and a p electron +1.", "The remaining notes are on the crystal's structure and ground state.", "The crystal's structure is within 0.1 Å of space group I4/mmm."]}, "run_times": {"this_property": ["r²SCAN single point with electric field gradients, 2 runs (8 atoms): 13 s (1,024 k-points) and 23 s (2,304 k-points) on 16 vCPUs (AMD EPYC).", "r²SCAN single point (8 atoms, 576 k-points): 35 s on 4 vCPUs (AMD EPYC).", "Together these used 12 vCPU-minutes."]}}